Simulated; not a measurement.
{"step": "Ni(Cp)* → Ni* + (Cp)*", "abbreviations": {"Cp": "cyclopentadienyl, C5H5"}, "face": "NiAl(100)", "about": "Part of a network of reactions for the thermal atomic layer deposition of NiAl on itself. The slab was cut from the crystal at rev-vdW-DF2's lattice (a = 2.881 Å), and is 8.6 Å thick, with its lowest 57% of atoms held and Al outermost. In rev-vdW-DF2 its surface energy is 26% above that of the lowest face that was tried, (110), at chemical potentials midway between those of the film's equilibria with its two neighbouring solids. In rev-vdW-DF2's tests of this slab with Cl, CO and an adatom, a finer k-mesh than the energies' moved an energy of adsorption by up to 0.02 eV (1.4%), a wider cell (where the site was the same) by 0.007 eV (0.4%), and more held layers by 0.03 eV (1.9%), where the percentages are of those energies' mean size.", "method": "Plane-wave PAW DFT in our DFT code. rev-vdW-DF2 made the structures and vibrations, from starts that learned potentials proposed, and r²SCAN+rVV10, optB88-vdW and RPBE are single points on those structures. optB88-vdW is close kin to rev-vdW-DF2, so their agreement shows little, and RPBE has no dispersion, so it binds large fragments too weakly. A star marks what is adsorbed. Each fragment is alone in its cell on a clean face, where a film that grows is crowded and rough. Energies are electronic, with no zero-point energy unless they say so. The slab is Al48Ni36, with its lowest 48 atoms held, in a cell of 1.00 nm² by 25 Å, with a dipole correction. Its k-mesh is 2×2 shifted for structures and 3×3 shifted for energies, which are extrapolated from a Gaussian smearing of 0.2 eV. Each energy had a search for lower electronic states. rev-vdW-DF2's also tested for a magnet, and the other methods have spin only where it found one. Wavenumbers are with the slab held still, so by the reduced mass the stretch of a bond to one of its atoms is too low, by up to about half where that atom is much the lighter. Reactants and products are each at their lowest found, and apart, from runs that aren't among those timed here. Atoms count as bonded within 1.22 times the sum of their covalent radii plus 0.1 Å, and hollows of different stacking aren't told apart.", "search": "The learned potential PET-MAD began 32 scans, and refined the lowest, which it also tried at 24 other places. Another learned potential climbed from 32 copies of the lowest tops. DFT tried 3 of the lowest paths, and a lower one may exist. Moves between sites and conformers are taken to be faster than the step. One calculator jumped between all these structures, which is the likely cause of any warning on its trajectory's energy.", "known_errors": ["Against 15 barriers of small molecules on Ru, Rh, Ir and NiAl, derived from measurements (three are those of functionals that match molecular beams, one of them RPBE), the mean absolute error was 0.41 eV (46% of the mean size) in rev-vdW-DF2, 0.50 (55%) in r²SCAN+rVV10, 0.35 (39%) in optB88-vdW and 0.16 (18%) in RPBE. On average rev-vdW-DF2 put the 7 from the gas 0.56 eV (77%) too low, the 5 splittings on the surface 0.29 eV (31%) too low and the 3 recombinations 0.28 eV (22%) too high. In rev-vdW-DF2, 29 differences between them of over 0.2 eV (0.87 on average) were 58% off, and 86% had the right sign. So rev-vdW-DF2 missed our pass mark (0.2 eV and 25%, with differences under 50% off and 85% right in sign). RPBE met it. Trends between faces are barely tested. No measured case had a halogen, a precursor or a large ligand, or was on Mo or a silicide.", "In all 26 whole reactions that were checked against tabulated enthalpies (of metal halides, carbonyls and RuO₄), all four methods put the way from the gaseous precursor to the film too far uphill, by a mean 1.6 to 1.9 eV a molecule (47% to 57% of the mean size). Their spread doesn't show this error, and how it's shared among the steps is unknown.", "A random 162 steps were searched again on PET-MAD alone, about three times as hard and from another seed. In rev-vdW-DF2 its top was over 0.1 eV lower (about 14% of a typical barrier) in 24, and that much higher in 11. Only 10 of the lower ones were converged saddles that lead to the products, and those were at most 0.5 eV lower.", "As a test of the program alone, VASP made r²SCAN+rVV10 single points on the same structures for 1099 steps of smaller fragments without spin. Its barriers differed from our DFT code's by a mean 0.004 eV (0.6% of their mean size), and by at most 0.03."], "outcome": "The top is a saddle that was converged on DFT's forces, with a negative curvature along its mode. DFT relaxations from its two sides gave the structures before and after it. Those could stop at 0.05 eV/Å, so either may be a shelf and no true minimum. The saddle's mode hardly changes the reacting Ni–C distance, so it's mainly another motion, such as a turn, a slide or an approach to the slab.", "top_above_the_reactants_eV": {"rev-vdW-DF2": 1.02, "r²SCAN+rVV10": 1.28, "optB88-vdW": 0.91, "RPBE": 1.13, "range": "0.37 eV, 34% of their mean size (0.37 eV without RPBE)"}, "reaction_energy_eV": {"rev-vdW-DF2": -0.01, "r²SCAN+rVV10": 0.29, "optB88-vdW": -0.15, "RPBE": 0.19, "range": "0.44 eV, 275% of their mean size (0.44 eV without RPBE)", "signs": "differ"}, "rates": {"about": "By transition-state theory, at kT/h over the highest in free energy of the top and the two sides, with no tunnelling, diffusion or count of equivalent paths. Where two fragments meet, a constant is per site, and is to be multiplied by both coverages. The adsorbate's atoms vibrate harmonically on a rigid slab, with imaginary modes and those under 50 cm⁻¹ raised to that, which understates the entropy of what is loosely bound.", "°C": [200, 300, 400], "forward": {"rev-vdW-DF2_zero_point_change_to_the_top_eV": -0.07, "rev-vdW-DF2_prefactor_over_the_top_at_300_°C_per_s": "1.7e+12", "log10_rate_constant_per_s": {"rev-vdW-DF2": [2.1, 3.9, 5.2], "r²SCAN+rVV10": [-0.7, 1.6, 3.2], "optB88-vdW": [3.3, 4.9, 6.0], "RPBE": [1.0, 3.0, 4.4], "range": [4.0, 3.3, 2.8], "range_without_RPBE": [4.0, 3.3, 2.8]}}, "backward": {"rev-vdW-DF2_zero_point_change_to_the_top_eV": 0.0, "rev-vdW-DF2_prefactor_over_the_top_at_300_°C_per_s": "2.0e+13", "log10_rate_constant_per_s": {"rev-vdW-DF2": [2.4, 4.3, 5.7], "r²SCAN+rVV10": [2.8, 4.7, 6.0], "optB88-vdW": [2.0, 4.0, 5.4], "RPBE": [3.3, 5.1, 6.3], "range": [1.3, 1.1, 0.9], "range_without_RPBE": [0.8, 0.7, 0.6]}}}, "in_rev-vdW-DF2": {"apart": {"Ni(Cp)*": "Ni to 4 Al and 1 Ni", "Ni*": "Ni to 4 Al", "(Cp)*": "C to 1 Al (×5)"}, "along_the_path": {"before": {"eV_against_the_top_on_the_structures_mesh": -0.02, "parting_Ni1–C2_Å": 2.06, "bonded": "Ni to 4 Al; C to 1 Al"}, "top": {"eV_against_the_top_on_the_structures_mesh": 0.0, "parting_Ni1–C2_Å": 2.11, "bonded": "Ni to 4 Al; C to 1 Al"}, "after": {"eV_against_the_top_on_the_structures_mesh": -0.68, "parting_Ni1–C2_Å": 3.07, "bonded": "Ni to 4 Al and 1 Ni; C to 1 Al (×5)"}}, "at_the_top": {"bonds_to_the_slab_Å": {"Ni1–Al(s)": [2.29, 2.35, 2.43, 2.46], "C6–Al(s)": [2.18]}, "own_bonds_Å": {"Ni1–C2": 2.11, "C2–C4": 1.41, "C4–C6": 1.47, "C6–C8": 1.47, "C2–C10": 1.46, "C8–C10": 1.37}, "bader_charge_e": -2.17, "bader_charges_e": {"Ni1": -1.46, "C2": -0.16, "C4": -0.09, "C6": -0.49, "C8": -0.07, "C10": -0.07}, "work_function_eV": {"clean": 4.22, "with_it": 4.0}, "largest_move_of_a_slab_atom_Å": 0.25, "wavenumbers_cm-1": "38i 66 90 124 158 182 189 217 282 551 593 656 712 716 773 807 838 869 946 964 1007 1033 1081 1210 1256 1332 1370 1467 2982 2999 3079 3122 3123", "structure_Å": "Ni1 0.00 0.00 1.29; C2 -0.07 1.35 2.92; H3 -0.15 0.40 3.47; C4 1.15 1.95 2.56; H5 2.13 1.50 2.67; C6 0.93 3.38 2.28; H7 1.71 4.06 2.65; C8 -0.47 3.60 2.67; H9 -0.96 4.57 2.65; C10 -1.07 2.41 2.98; H11 -2.12 2.26 3.24; Al(s) 0.34 -2.14 0.13; Al(s) -0.56 1.71 -0.12; Al(s) 1.97 0.11 0.02; Al(s) -2.04 -0.63 0.12; Al(s) 1.12 3.95 0.19"}}, "run_times": ["a search for a fragment's poses with the learned potential PET-MAD (95 atoms): 946 s on 16 vCPUs (Intel Xeon).", "a search for a step's saddles with the learned potential PET-MAD (95 atoms): 1,071 s on 16 vCPUs (Intel Xeon).", "rev-vdW-DF2 search for a saddle and its ends in our DFT code, with the learned potential PET-MAD choosing the steps (95 atoms): 1,337 s on 16 vCPUs (Intel Xeon).", "rev-vdW-DF2 relaxation of a slab in our DFT code (84 atoms): 53 s on 16 vCPUs (Intel Xeon).", "rev-vdW-DF2 single point on a slab in our DFT code, with a search for lower electronic states, 3 runs (84 to 95 atoms): 25 to 516 s each on 16 vCPUs (AMD EPYC, Intel Xeon).", "r²SCAN+rVV10 single point on a slab in our DFT code, with a search for lower electronic states, 2 runs (84 to 95 atoms): 164 to 214 s each on 16 vCPUs (Intel Xeon).", "optB88-vdW single point on a slab in our DFT code, with a search for lower electronic states, 2 runs (84 to 95 atoms): 37 to 67 s each on 16 vCPUs (AMD EPYC, Intel Xeon).", "RPBE single point on a slab in our DFT code, with a search for lower electronic states, 2 runs (84 to 95 atoms): 31 to 58 s each on 16 vCPUs (AMD EPYC, Intel Xeon).", "searches for saddles and their ends with a learned potential, and not DFT (95 atoms): 18 s on one shared H100.", "rev-vdW-DF2 force constants of an adsorbate by finite differences in our DFT code, 2 runs (95 atoms): 301 to 595 s each on 16 vCPUs (AMD EPYC)."]}